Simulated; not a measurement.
{"formula": "Mg4ZrTa3N8", "space_group": "R-3m", "property": "Bader charges", "method": {"name": "r²SCAN, with Bader's analysis of the density", "program": "our DFT code", "known_error": "In our tests on over 100 crystals, our DFT code's and VASP's mean charges of an element differed by 0.01 e in the median, and by about 0.3 e at most, in perchlorates, where our DFT code's match a calculation with all the electrons."}, "notes": ["A Bader charge is not an oxidation state: in a salt it's usually smaller, and in an alloy it also counts how the atoms share the space.", "Our own script averages the atoms' charges, and gives any maximum of the density on a bond between two like atoms of a non-metal or metalloid to those atoms.", "Electrons between the atoms, as in an electride, count as an atom's unless the density has a maximum there.", "The values leave out spin–orbit coupling."], "structure": {"cell": {"a": 6.172, "c": 15.453}, "sites": [["Mg", "3a", 0, 0, 0], ["Mg", "9e", 0.5, 0, 0], ["Zr", "3b", 0, 0, 0.5], ["Ta", "9d", 0.5, 0, 0.5], ["N", "6c", 0, 0, 0.2475], ["N", "18h", 0.1627, 0.8373, 0.0859]], "relaxed_in": "r²SCAN", "starting_structure": "a calculated one from the Alexandria database"}, "values": {"mean_charges_e": {"Mg": 1.73, "Zr": 2.19, "Ta": 2.29, "N": -2.0}, "mean_basin_volumes_Å3": {"Mg": 4.7, "Zr": 10.3, "Ta": 10.4, "N": 13.7}}, "ground_state": {"method": "r²SCAN", "program": "our DFT code", "energy_above_hull_meV_per_atom": 85, "magnetic_order": "none"}, "run_times": {"this_property": ["Our DFT code, r²SCAN single point with Bader charges (16 atoms, 11×11×11 k-mesh): 19 s on 16 vCPUs (AMD EPYC)."]}}